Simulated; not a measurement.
{"formula": "KCu2VS4", "space_group": "Ama2", "property": "surface energy and band edges", "of": {"face": "(0 1 0)", "termination": "S, with K at 0.43 Å beneath it as cut"}, "method": {"name": "r²SCAN on a slab, with HSE06 for the band edges that are marked so", "program": "dft", "known_error": "In our tests on ten faces, ionisation energies were on average 0.4 eV off in HSE06 and 0.8 in r²SCAN, and up to 1.1 and 1.7 too low (MgO), and seven faces' affinities 0.3 and 0.4 eV off on average, and up to 0.9 and 1.2; the surface energy is untested."}, "notes": ["The cut breaks 10.1 K–S (3.33 to 3.37 Å) bonds per nm², for the two new faces together.", "The slab is bare and stoichiometric. A learned potential (PET-OMat) chose its cut and starting positions, from which r²SCAN relaxed it, with its middle held. A reconstruction may have been missed.", "The remaining notes are on the crystal's structure and ground state.", "r²SCAN puts Cu's and Ag's filled d levels too high, so such a compound's gap is typically 0.6 to 1.1 eV too narrow, and can close."], "caution": "Some of these results are doubtful; see the notes after them.", "values": {"surface_energy_J_per_m2": 0.15, "ionisation_energy_eV": 4.54, "electron_affinity_eV": 3.29, "ionisation_energy_hse06_eV": 5.03, "electron_affinity_hse06_eV": 2.93, "gap_at_face_eV": 1.25, "tensile_surface_stress_averaged_over_directions_N_per_m": 0.2, "outer_atoms_move_out_from_slab_middle_A": {"S": 0.02}}, "structure": {"cell": {"a": 7.345, "b": 17.975, "c": 5.368}, "sites": [["K", "4b", 0.25, 0.1822, 0], ["Cu", "4a", 0, 0, 0.2585], ["Cu", "4b", 0.25, 0.393, 0.2407], ["V", "4b", 0.25, 0.3906, 0.741], ["S", "4b", 0.25, 0.2938, 0.5049], ["S", "4b", 0.25, 0.4923, 0.5063], ["S", "8c", 0.0072, 0.3915, 0.976]], "relaxed_in": "r²SCAN", "starting_structure": "a calculated one from the Materials Project", "slab": {"atoms": 48, "thickness_A": 27.0, "surface_cell": {"a": 5.37, "b": 7.34, "gamma": 90.0}}}, "ground_state": {"method": "r²SCAN", "program": "dft", "energy_above_hull_meV_per_atom": 0, "magnetic_order": "none"}, "notes_on_the_results": {"notes": ["The face is weakly bound and r²SCAN lacks long-range dispersion forces, so its surface energy may be too low."]}, "run_times": {"this_property": ["The learned potential PET-OMat, first guess at the structure, which DFT may not use (16 atoms): 14 s on 4 vCPUs (AMD EPYC).", "The learned potential PET-OMat, screening and relaxations of candidate slabs (at most 128 atoms, 14 faces): 13 min on 16 vCPUs (AMD EPYC).", "r²SCAN relaxation in a fixed cell (32 atoms, 9 k-points, cell with vacuum, 4 steps): 90 s on 4 vCPUs (Intel Xeon Platinum 8375C).", "r²SCAN relaxation in a fixed cell (48 atoms, 9 k-points, cell with vacuum, 4 steps): 25 s on 16 vCPUs (AMD EPYC).", "r²SCAN single point, 3 runs: from 29 s (32 atoms, 6 k-points, cell with vacuum) to 81 s (32 atoms, 12 k-points, cell with vacuum) on 4 vCPUs, summing to 2.3 min.", "r²SCAN single point (48 atoms, 12 k-points, cell with vacuum): 20 s on 16 vCPUs (AMD EPYC).", "r²SCAN single point with band energies (48 atoms, 12 k-points, bands at 22 k-points, cell with vacuum): 59 s on 16 vCPUs (AMD EPYC).", "r²SCAN single point with band energies, 2 runs (16 atoms, bands at 1 k-point): 14 s (36 k-points) and 15 s (48 k-points) on 4 vCPUs (AMD EPYC).", "HSE06 single point with band energies (16 atoms, 48 k-points, bands at 3 k-points): 72 s on 16 vCPUs (AMD EPYC).", "HSE06 single point (32 atoms, 6 k-points, cell with vacuum): 63 s on 16 vCPUs (AMD EPYC).", "Together these used 4.7 vCPU-hours."]}}